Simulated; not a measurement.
{"formula": "Ba2CrS4", "space_group": "Pnma", "property": "infrared spectrum", "method": {"name": "r²SCAN+rVV10, from the harmonic vibrations at Γ and the Born charges, with those charges from Berry phases, and with the electronic permittivity in HSE06", "program": "dft", "known_error": "In our tests of r²SCAN on 200 measured infrared and Raman lines of 41 crystals, half of the frequencies were within 1.6% and nine in ten within 7%, soft ones worst, but no intensity was compared with a measurement; none of those tests was on a magnet."}, "notes": ["In our tests HSE06's electronic permittivity was 5% below the measured one in MnO, and 7 to 25% below PBEsol+U's in four oxides.", "By symmetry, the optical modes are 13Ag + 8B1g + 13B2g + 8B3g, seen in Raman spectra alone; 12B1u + 7B2u + 12B3u, seen in infrared spectra alone; and 8Au, seen in neither.", "Only a few kinds of bond are examined in naming a mode's motion, so it may also stretch others.", "The lines are at their harmonic, transverse frequencies. Stability away from Γ wasn't calculated. Intensities are areas, averaged over directions and for a mole of the formula as it's written. A relative one has the largest as 100, and is null where symmetry forbids the line. Brackets give the direction of the field that is absorbed. Only the main shares of the kinetic energy are given.", "The remaining notes are on the crystal's structure and ground state.", "Without a U, the gap in r²SCAN+rVV10 of a compound with moments on an open d shell can be several times too narrow.", "r²SCAN+rVV10 can choose the wrong magnetic order, or give one to a crystal that really has none."], "caution": "The crystal's structure or ground state is in some doubt; see the notes after the results.", "structure": {"cell": {"a": 9.053, "b": 6.699, "c": 12.032}, "sites": [["Ba", "4c", 0.0248, 0.25, 0.1696], ["Ba", "4c", 0.3641, 0.25, 0.9067], ["Cr", "4c", 0.2694, 0.25, 0.5736], ["S", "4c", 0.0074, 0.25, 0.8994], ["S", "4c", 0.1931, 0.25, 0.4026], ["S", "8d", 0.1679, 0.5074, 0.6469]], "relaxed_in": "r²SCAN+rVV10", "starting_structure": "a calculated one from the Alexandria database"}, "values": {"infrared_active_lines": 31, "strongest_line_cm-1": 449, "its_intensity_km_per_mol": 703, "total_intensity_km_per_mol": 2683, "highest_polar_longitudinal_frequency_cm-1": 487, "lines": [{"frequency_cm-1": 28, "symmetry": "Ag", "relative_intensity": null, "raman_active": true, "kinetic_energy": "Ba 67%, S 29%"}, {"frequency_cm-1": 34, "symmetry": "B1u (∥ c)", "relative_intensity": 1, "raman_active": false, "kinetic_energy": "Ba 63%, S 27%"}, {"frequency_cm-1": 34, "symmetry": "B2g", "relative_intensity": null, "raman_active": true, "kinetic_energy": "Ba 77%, S 20%"}, {"frequency_cm-1": 39, "symmetry": "B3u (∥ a)", "relative_intensity": 0, "raman_active": false, "kinetic_energy": "Ba 92%"}, {"frequency_cm-1": 43, "symmetry": "Au", "relative_intensity": null, "raman_active": false, "kinetic_energy": "Ba 61%, S 30%"}, {"frequency_cm-1": 53, "symmetry": "B1g", "relative_intensity": null, "raman_active": true, "kinetic_energy": "Ba 84%"}, {"frequency_cm-1": 57, "symmetry": "B1u (∥ c)", "relative_intensity": 4, "raman_active": false, "kinetic_energy": "Ba 78%, S 17%"}, {"frequency_cm-1": 58, "symmetry": "B3g", "relative_intensity": null, "raman_active": true, "kinetic_energy": "S 63%, Ba 37%", "motion": "turns CrS₄ groups"}, {"frequency_cm-1": 62, "symmetry": "B1g", "relative_intensity": null, "raman_active": true, "kinetic_energy": "Ba 52%, S 39%"}, {"frequency_cm-1": 62, "symmetry": "Ag", "relative_intensity": null, "raman_active": true, "kinetic_energy": "Ba 83%, S 17%"}, {"frequency_cm-1": 63, "symmetry": "B3g", "relative_intensity": null, "raman_active": true, "kinetic_energy": "Ba 78%, S 20%"}, {"frequency_cm-1": 63, "symmetry": "Au", "relative_intensity": null, "raman_active": false, "kinetic_energy": "Ba 97%"}, {"frequency_cm-1": 66, "symmetry": "B2u (∥ b)", "relative_intensity": 10, "raman_active": false, "kinetic_energy": "S 82%", "motion": "turns CrS₄ groups"}, {"frequency_cm-1": 73, "symmetry": "B2u (∥ b)", "relative_intensity": 0, "raman_active": false, "kinetic_energy": "Ba 94%"}, {"frequency_cm-1": 73, "symmetry": "B2g", "relative_intensity": null, "raman_active": true, "kinetic_energy": "Ba 88%"}, {"frequency_cm-1": 74, "symmetry": "B3g", "relative_intensity": null, "raman_active": true, "kinetic_energy": "Ba 70%, S 28%"}, {"frequency_cm-1": 79, "symmetry": "Au", "relative_intensity": null, "raman_active": false, "kinetic_energy": "S 74%, Ba 18%"}, {"frequency_cm-1": 79, "symmetry": "Ag", "relative_intensity": null, "raman_active": true, "kinetic_energy": "Ba 86%"}, {"frequency_cm-1": 80, "symmetry": "B3u (∥ a)", "relative_intensity": 0, "raman_active": false, "kinetic_energy": "Ba 84%, S 16%"}, {"frequency_cm-1": 80, "symmetry": "Ag", "relative_intensity": null, "raman_active": true, "kinetic_energy": "Ba 78%"}, {"frequency_cm-1": 83, "symmetry": "B1g", "relative_intensity": null, "raman_active": true, "kinetic_energy": "S 56%, Ba 44%"}, {"frequency_cm-1": 85, "symmetry": "B2g", "relative_intensity": null, "raman_active": true, "kinetic_energy": "Ba 82%"}, {"frequency_cm-1": 89, "symmetry": "B3u (∥ a)", "relative_intensity": 3, "raman_active": false, "kinetic_energy": "Ba 90%"}, {"frequency_cm-1": 95, "symmetry": "B2u (∥ b)", "relative_intensity": 25, "raman_active": false, "kinetic_energy": "S 73%, Ba 21%"}, {"frequency_cm-1": 99, "symmetry": "B2g", "relative_intensity": null, "raman_active": true, "kinetic_energy": "Ba 78%, S 18%"}, {"frequency_cm-1": 99, "symmetry": "B1u (∥ c)", "relative_intensity": 5, "raman_active": false, "kinetic_energy": "Ba 78%, S 20%"}, {"frequency_cm-1": 100, "symmetry": "Au", "relative_intensity": null, "raman_active": false, "kinetic_energy": "S 82%, Ba 16%", "motion": "turns CrS₄ groups"}, {"frequency_cm-1": 103, "symmetry": "B3g", "relative_intensity": null, "raman_active": true, "kinetic_energy": "S 60%, Cr 31%", "motion": "shifts CrS₄ groups"}, {"frequency_cm-1": 105, "symmetry": "Ag", "relative_intensity": null, "raman_active": true, "kinetic_energy": "S 44%, Ba 43%"}, {"frequency_cm-1": 112, "symmetry": "B1u (∥ c)", "relative_intensity": 14, "raman_active": false, "kinetic_energy": "Ba 51%, S 43%"}, {"frequency_cm-1": 112, "symmetry": "B1g", "relative_intensity": null, "raman_active": true, "kinetic_energy": "S 67%, Cr 17%, Ba 16%", "motion": "shifts CrS₄ groups"}, {"frequency_cm-1": 117, "symmetry": "B2g", "relative_intensity": null, "raman_active": true, "kinetic_energy": "S 56%, Ba 27%, Cr 17%"}, {"frequency_cm-1": 119, "symmetry": "B3g", "relative_intensity": null, "raman_active": true, "kinetic_energy": "S 95%", "motion": "turns CrS₄ groups"}, {"frequency_cm-1": 122, "symmetry": "Au", "relative_intensity": null, "raman_active": false, "kinetic_energy": "S 83%", "motion": "turns CrS₄ groups"}, {"frequency_cm-1": 122, "symmetry": "B2u (∥ b)", "relative_intensity": 7, "raman_active": false, "kinetic_energy": "S 85%", "motion": "turns CrS₄ groups"}, {"frequency_cm-1": 124, "symmetry": "B3u (∥ a)", "relative_intensity": 10, "raman_active": false, "kinetic_energy": "S 77%, Ba 21%", "motion": "turns CrS₄ groups"}, {"frequency_cm-1": 127, "symmetry": "Ag", "relative_intensity": null, "raman_active": true, "kinetic_energy": "S 65%, Cr 18%, Ba 17%"}, {"frequency_cm-1": 129, "symmetry": "B1u (∥ c)", "relative_intensity": 15, "raman_active": false, "kinetic_energy": "S 59%, Ba 37%"}, {"frequency_cm-1": 129, "symmetry": "B2g", "relative_intensity": null, "raman_active": true, "kinetic_energy": "S 53%, Ba 28%, Cr 18%"}, {"frequency_cm-1": 130, "symmetry": "B1g", "relative_intensity": null, "raman_active": true, "kinetic_energy": "S 99%", "motion": "turns CrS₄ groups"}, {"frequency_cm-1": 132, "symmetry": "B3u (∥ a)", "relative_intensity": 3, "raman_active": false, "kinetic_energy": "S 53%, Cr 37%", "motion": "shifts CrS₄ groups"}, {"frequency_cm-1": 140, "symmetry": "B1u (∥ c)", "relative_intensity": 2, "raman_active": false, "kinetic_energy": "S 52%, Ba 25%, Cr 23%"}, {"frequency_cm-1": 142, "symmetry": "Ag", "relative_intensity": null, "raman_active": true, "kinetic_energy": "S 60%, Cr 26%", "motion": "shifts CrS₄ groups"}, {"frequency_cm-1": 143, "symmetry": "B3u (∥ a)", "relative_intensity": 26, "raman_active": false, "kinetic_energy": "S 45%, Ba 31%, Cr 24%"}, {"frequency_cm-1": 152, "symmetry": "B2g", "relative_intensity": null, "raman_active": true, "kinetic_energy": "S 66%, Cr 24%"}, {"frequency_cm-1": 164, "symmetry": "B2u (∥ b)", "relative_intensity": 2, "raman_active": false, "kinetic_energy": "S 97%", "motion": "bends CrS₄ groups"}, {"frequency_cm-1": 164, "symmetry": "Au", "relative_intensity": null, "raman_active": false, "kinetic_energy": "S 97%", "motion": "bends CrS₄ groups"}, {"frequency_cm-1": 172, "symmetry": "B1g", "relative_intensity": null, "raman_active": true, "kinetic_energy": "S 97%", "motion": "bends CrS₄ groups"}, {"frequency_cm-1": 174, "symmetry": "Ag", "relative_intensity": null, "raman_active": true, "kinetic_energy": "S 79%", "motion": "bends CrS₄ groups"}, {"frequency_cm-1": 176, "symmetry": "B3g", "relative_intensity": null, "raman_active": true, "kinetic_energy": "S 96%", "motion": "bends CrS₄ groups"}, {"frequency_cm-1": 177, "symmetry": "B1g", "relative_intensity": null, "raman_active": true, "kinetic_energy": "S 75%, Cr 23%", "motion": "bends CrS₄ groups"}, {"frequency_cm-1": 177, "symmetry": "Au", "relative_intensity": null, "raman_active": false, "kinetic_energy": "S 75%, Cr 25%", "motion": "bends CrS₄ groups"}, {"frequency_cm-1": 178, "symmetry": "B2g", "relative_intensity": null, "raman_active": true, "kinetic_energy": "S 88%", "motion": "bends CrS₄ groups"}, {"frequency_cm-1": 178, "symmetry": "B2u (∥ b)", "relative_intensity": 4, "raman_active": false, "kinetic_energy": "S 73%, Cr 26%", "motion": "bends CrS₄ groups"}, {"frequency_cm-1": 182, "symmetry": "B3u (∥ a)", "relative_intensity": 0, "raman_active": false, "kinetic_energy": "S 85%", "motion": "bends CrS₄ groups"}, {"frequency_cm-1": 182, "symmetry": "B3g", "relative_intensity": null, "raman_active": true, "kinetic_energy": "S 82%, Cr 18%", "motion": "bends CrS₄ groups"}, {"frequency_cm-1": 186, "symmetry": "B1u (∥ c)", "relative_intensity": 0, "raman_active": false, "kinetic_energy": "S 74%, Cr 23%", "motion": "bends CrS₄ groups"}, {"frequency_cm-1": 187, "symmetry": "B3u (∥ a)", "relative_intensity": 0, "raman_active": false, "kinetic_energy": "S 87%", "motion": "bends CrS₄ groups"}, {"frequency_cm-1": 194, "symmetry": "B1u (∥ c)", "relative_intensity": 1, "raman_active": false, "kinetic_energy": "S 84%", "motion": "bends CrS₄ groups"}, {"frequency_cm-1": 195, "symmetry": "Ag", "relative_intensity": null, "raman_active": true, "kinetic_energy": "S 87%", "motion": "bends CrS₄ groups"}, {"frequency_cm-1": 195, "symmetry": "B2g", "relative_intensity": null, "raman_active": true, "kinetic_energy": "S 80%", "motion": "bends CrS₄ groups"}, {"frequency_cm-1": 213, "symmetry": "B2g", "relative_intensity": null, "raman_active": true, "kinetic_energy": "S 90%", "motion": "bends CrS₄ groups"}, {"frequency_cm-1": 214, "symmetry": "B1u (∥ c)", "relative_intensity": 0, "raman_active": false, "kinetic_energy": "S 88%", "motion": "bends CrS₄ groups"}, {"frequency_cm-1": 216, "symmetry": "B3u (∥ a)", "relative_intensity": 10, "raman_active": false, "kinetic_energy": "S 82%, Cr 16%", "motion": "bends CrS₄ groups"}, {"frequency_cm-1": 219, "symmetry": "Ag", "relative_intensity": null, "raman_active": true, "kinetic_energy": "S 88%", "motion": "bends CrS₄ groups"}, {"frequency_cm-1": 390, "symmetry": "B3u (∥ a)", "relative_intensity": 7, "raman_active": false, "kinetic_energy": "S 98%", "motion": "stretches Cr–S symmetrically"}, {"frequency_cm-1": 392, "symmetry": "B1u (∥ c)", "relative_intensity": 0, "raman_active": false, "kinetic_energy": "S 98%", "motion": "stretches Cr–S symmetrically"}, {"frequency_cm-1": 393, "symmetry": "B2g", "relative_intensity": null, "raman_active": true, "kinetic_energy": "S 97%", "motion": "stretches Cr–S symmetrically"}, {"frequency_cm-1": 395, "symmetry": "Ag", "relative_intensity": null, "raman_active": true, "kinetic_energy": "S 94%", "motion": "stretches Cr–S"}, {"frequency_cm-1": 437, "symmetry": "Ag", "relative_intensity": null, "raman_active": true, "kinetic_energy": "S 56%, Cr 44%", "motion": "stretches Cr–S antisymmetrically"}, {"frequency_cm-1": 443, "symmetry": "B2g", "relative_intensity": null, "raman_active": true, "kinetic_energy": "S 56%, Cr 44%", "motion": "stretches Cr–S antisymmetrically"}, {"frequency_cm-1": 444, "symmetry": "Au", "relative_intensity": null, "raman_active": false, "kinetic_energy": "S 56%, Cr 44%", "motion": "stretches Cr–S antisymmetrically"}, {"frequency_cm-1": 448, "symmetry": "B1g", "relative_intensity": null, "raman_active": true, "kinetic_energy": "S 56%, Cr 44%", "motion": "stretches Cr–S antisymmetrically"}, {"frequency_cm-1": 449, "symmetry": "B2u (∥ b)", "relative_intensity": 100, "raman_active": false, "kinetic_energy": "S 56%, Cr 44%", "motion": "stretches Cr–S antisymmetrically"}, {"frequency_cm-1": 452, "symmetry": "B3g", "relative_intensity": null, "raman_active": true, "kinetic_energy": "S 56%, Cr 44%", "motion": "stretches Cr–S antisymmetrically"}, {"frequency_cm-1": 452, "symmetry": "B3u (∥ a)", "relative_intensity": 69, "raman_active": false, "kinetic_energy": "S 52%, Cr 48%", "motion": "stretches Cr–S antisymmetrically"}, {"frequency_cm-1": 452, "symmetry": "B1u (∥ c)", "relative_intensity": 52, "raman_active": false, "kinetic_energy": "S 55%, Cr 45%", "motion": "stretches Cr–S antisymmetrically"}, {"frequency_cm-1": 465, "symmetry": "Ag", "relative_intensity": null, "raman_active": true, "kinetic_energy": "S 57%, Cr 43%", "motion": "stretches Cr–S antisymmetrically"}, {"frequency_cm-1": 473, "symmetry": "B1u (∥ c)", "relative_intensity": 6, "raman_active": false, "kinetic_energy": "S 56%, Cr 44%", "motion": "stretches Cr–S antisymmetrically"}, {"frequency_cm-1": 476, "symmetry": "B2g", "relative_intensity": null, "raman_active": true, "kinetic_energy": "S 56%, Cr 43%", "motion": "stretches Cr–S antisymmetrically"}, {"frequency_cm-1": 480, "symmetry": "B3u (∥ a)", "relative_intensity": 4, "raman_active": false, "kinetic_energy": "S 61%, Cr 39%", "motion": "stretches Cr–S antisymmetrically"}]}, "ground_state": {"method": "r²SCAN+rVV10", "program": "dft", "energy_above_hull_meV_per_atom": 25, "magnetic_order": "ferromagnetic", "kind_of_order_is_decided_in_this_method": false}, "notes_on_the_results": {"notes": ["The Born charges, as means over directions and each element's atoms, are 2.86 for Ba, 2.68 for Cr and −2.10 for S. A line's dipole needn't follow from the mean Born charges, since their principal values run from 2.06 to 3.31 for Cr and from −3.59 to −1.28 for S.", "The remaining notes are on the crystal's structure and ground state.", "The magnetic order is undecided, since the lowest states are too close to rank with confidence.", "The gap depends on the order: in r²SCAN+rVV10 and on the same k-points, another state, with opposed spins and no net moment, has a gap that is 0.18 eV wider."]}, "run_times": {"this_property": ["r²SCAN+rVV10 finite-difference Γ-point phonons with their ground state (28 atoms, 48 k-points, spin-polarised): 10 min on 16 vCPUs (AMD EPYC).", "r²SCAN+rVV10 single point with Berry-phase polarisation, 27 runs (28 atoms, 72 k-points, spin-polarised): 26 s to 3.9 min each on 16 vCPUs, summing to 40 min.", "HSE06 single point (28 atoms, 12 k-points, spin-polarised): 85 s on 16 vCPUs (Intel Xeon).", "HSE06 DFPT permittivity and Born charges with their ground state (28 atoms, 12 k-points, further k-points of its own for the field's response, spin-polarised): 18 min on 32 vCPUs (Intel Xeon).", "Together these used 23 vCPU-hours."]}}